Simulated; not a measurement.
{"material": "amorphous Sn₈₀Si₁₂Al₈ oxide", "nominal_atomic_percent": {"Al": 2.7, "O": 66.22, "Si": 4.05, "Sn": 27.03}, "how_its_cells_were_made": "The learned potential PET-MAD-S 1.6 cooled 6 melts of about 99 atoms (starting temperature 3300 to 3600 K) at 72 to 79 K/ps, with its pressure corrected to DFT's, to 45% of their starting temperature, and then to 300 K in a few ps. VASP, in r²SCAN+rVV10 without spin, then relaxed each glass's atoms and volume at 0 K. Springs kept the hot anions from pairing. So fast a quench leaves more disorder than a real glass has, and the composition may really crystallise or unmix.", "cell": "Number 4 of 6. One cell's values scatter about the glass's.", "atoms_in_the_cell": {"Al": 2, "O": 65, "Si": 4, "Sn": 27}, "structure": {"method": "A learned potential's quench, last relaxed in r²SCAN+rVV10 by our DFT code.", "cubic_cell_side_angstrom": 10.63, "positions_angstrom": {"Al": [[3.67, 3.06, 10.17], [0.32, 0.3, 5.81]], "O": [[8.88, 10.22, 0.09], [3.71, 9.44, 5.9], [9.52, 5.06, 10.16], [6.17, 0.16, 9.13], [0.12, 8.41, 8.23], [9.86, 4.03, 7.73], [1.1, 9.42, 5.16], [1.64, 8.13, 2.51], [5.03, 4.4, 5.23], [6.41, 9.69, 6.37], [2.54, 3.65, 0.94], [1.89, 1.23, 6.15], [4.66, 6.68, 0.79], [1.04, 6.1, 0.88], [6.63, 4.69, 0.93], [5.47, 2.97, 9.89], [10.2, 3.86, 4.99], [9.83, 9.17, 2.57], [0.36, 6.86, 6.13], [3.98, 9.75, 1.06], [0.61, 2.54, 9.6], [8.64, 3.95, 2.78], [7.58, 1.73, 7.17], [10.27, 1.62, 6.87], [6.43, 0.96, 1.51], [6.4, 5.69, 3.45], [0.25, 0.95, 4.08], [1.93, 4.24, 6.5], [0.26, 10.56, 9.43], [6.84, 8.81, 1.02], [10.22, 8.02, 10.55], [5.15, 7.34, 5.74], [8.3, 2.3, 10.45], [0.03, 2.88, 1.41], [7.45, 4.15, 8.66], [3.6, 1.45, 0.33], [5.97, 3.04, 3.08], [2.91, 10.55, 8.51], [2.38, 8.35, 10.47], [8.44, 1.87, 4.72], [6.91, 6.79, 10.09], [8.57, 6.35, 7.91], [8.92, 1.31, 2.14], [5.23, 0.3, 4.04], [7.43, 9.67, 3.9], [5.09, 8.47, 8.6], [4.71, 1.27, 6.64], [1.48, 3.94, 3.39], [3.44, 2.25, 3.16], [10.4, 6.16, 3.57], [2.9, 10.46, 3.4], [8.39, 6.82, 2.21], [2.99, 3.01, 8.49], [3.88, 4.9, 9.83], [8.44, 9.0, 8.59], [3.97, 4.77, 2.82], [2.64, 6.51, 4.75], [8.0, 7.13, 5.35], [9.41, 9.86, 6.12], [2.64, 7.08, 7.78], [7.75, 4.58, 5.58], [1.09, 0.27, 1.21], [5.22, 5.36, 7.75], [1.37, 5.23, 9.04], [5.05, 8.03, 2.95]], "Si": [[5.33, 4.4, 3.66], [2.84, 3.65, 2.55], [8.91, 4.97, 8.68], [9.81, 9.29, 9.53]], "Sn": [[7.99, 10.13, 2.01], [0.67, 4.28, 0.1], [1.25, 2.58, 7.61], [4.71, 10.2, 7.69], [7.74, 0.24, 5.58], [1.08, 5.29, 4.92], [7.32, 2.88, 1.62], [3.18, 5.07, 7.92], [9.33, 7.84, 6.78], [3.45, 7.91, 1.66], [5.88, 5.09, 9.7], [8.86, 3.06, 6.32], [6.23, 5.8, 6.09], [10.38, 7.31, 1.87], [8.47, 5.65, 3.93], [10.13, 1.28, 0.22], [1.23, 7.17, 9.43], [1.01, 9.99, 3.07], [6.47, 6.78, 1.59], [6.71, 8.78, 9.62], [3.54, 0.85, 5.09], [2.23, 7.97, 5.99], [4.48, 0.76, 2.13], [5.54, 8.92, 4.65], [2.47, 10.42, 10.38], [10.09, 2.63, 3.34], [6.93, 2.0, 9.02]]}}, "density": {"method": "The volume that VASP's r²SCAN+rVV10 gave after the learned potential's quench.", "known_error": "It was 4% from the measured density (root mean square) in 45 oxide glasses and dense films.", "g_per_cm3": 6.1}, "thermal_conductivity": {"method": "Calculated by the harmonic theory of Allen and Feldman, in r²SCAN+rVV10 without spin, by our plane-wave PAW DFT code. That relaxed the cell's atoms again at its volume, to 0.003 eV/Å, and found its force constants by perturbation theory, at 500 eV and Γ. They were interpolated to 4×4×4 wavevectors, with the long-ranged forces of the Born charges. A mode's diffusivity sums its couplings to the others by the heat flux, and we gave that sum's delta function a Gaussian's standard deviation of 1.2 meV, which is four spacings of the lower half of the modes. The modes have Bose–Einstein statistics, and the structure is frozen at every temperature. Anharmonicity, the long free paths of sound waves, any electrons' heat and a film's interfaces are left out.", "known_error": "It usually reads low, and it failed its check on films. For about 55 bulk oxide glasses at room temperature, it gave a median 0.8 of the measured value, and 0.65 to 1.1 for eight in ten. About a quarter of those were measured as diffusivities, which we multiplied by our own heat capacities. For 19 oxide and nitride films the median was 0.8 too, but that range was 0.5 to 1.6, and it predicted the changes between one laboratory's films no better than assuming none. In–Zn and In–Ga–Zn oxides read 0.45 to 0.75, and no oxide of Hf or Zr could be checked. Other temperatures are nearly unchecked, and the cold values can be much lower still, as Si₃N₄'s was at 100 K.", "at_300_k_w_per_m_k": 0.761, "along_x_y_and_z_at_300_k_w_per_m_k": [0.73, 0.784, 0.77], "by_temperature_w_per_m_k": {"100 K": 0.401, "150 K": 0.542, "200 K": 0.641, "250 K": 0.711, "300 K": 0.761, "400 K": 0.824, "500 K": 0.858, "600 K": 0.879}}, "dielectric_response": {"method": "Perturbation theory in r²SCAN+rVV10 by our DFT code, on a shifted 2×2×2 mesh, with the ions' part from the harmonic modes at Γ. One soft mode can dominate that part in a cell.", "known_error": "These weren't themselves checked against measurements. In 356 oxide cells both constants were a median 2% above those of a method in VASP, whose static constant erred by about 25% against measured oxides. That one was 1.6 to 1.8 times too high for five of nine films with much La or Zr, and only 0.4 to 0.6 of the four highest measured constants, those of Nb₂O₅, SrTa₂O₆, LaLuO₃ and a bismuth borate.", "electronic_dielectric_constant": 4.04, "static_dielectric_constant": 12.4, "mean_born_charges_e": {"Al": 3.04, "O": -2.02, "Si": 3.41, "Sn": 4.13}}, "run_times": ["r²SCAN+rVV10 relaxation, perturbation theory with a field and Allen–Feldman sums in our DFT code (98 atoms): 619 s on 16 vCPUs (AMD EPYC)."]}